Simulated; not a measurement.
{"formula": "Ag3B6O10I", "space_group": "Pnma", "property": "refractive index and optical absorption", "method": {"name": "r²SCAN by independent particles, moved to HSE06's gap, without excitons, local fields, phonons or spin–orbit coupling", "program": "dft", "known_error": "In our tests on 54 crystals with direct gaps over 1.2 eV, it missed the refractive index measured below the gap by 3% on average, while Abbe numbers were about a quarter too high, and absorption near the edge was often only half the measured."}, "notes": ["If p, d or f levels of I form a band edge, spin–orbit coupling mixes them, which can brighten a weak or forbidden transition, though not one that parity forbids, and can shrink the spread between polarisations.", "The remaining notes are on the crystal's structure and ground state.", "r²SCAN puts Cu's and Ag's filled d levels too high, so such a compound's gap is typically 0.8 to 1.5 eV too narrow, and can close."], "caution": "Some of these results are doubtful; see the notes after them.", "values": {"refractive_index_at_long_wavelengths": 1.78, "electronic_permittivity": 3.16, "refractive_index_at_589_nm": 1.81, "refractive_index_at_589_nm_by_polarisation": {"along a": 1.83, "along b": 1.79, "along c": 1.8}, "birefringence_at_long_wavelengths": 0.035, "birefringence_at_589_nm": 0.042, "abbe_number": 36, "onset_of_direct_absorption_at_1_per_μm_eV": 4.68, "onset_above_band_gap_eV": 0.62, "onset_of_direct_absorption_at_10_per_μm_eV": 5.5, "direct_absorption_at_589_nm_per_μm": 0, "efficiency_of_an_ideal_solar_cell_0.5_μm_thick_by_direct_absorption_percent": 0.0}, "structure": {"cell": {"a": 12.815, "b": 9.752, "c": 8.418}, "sites": [["Ag", "4c", 0.1149, 0.25, 0.0232], ["Ag", "8d", 0.0507, 0.1085, 0.3151], ["B", "4c", 0.1698, 0.25, 0.6268], ["B", "4c", 0.4732, 0.25, 0.8126], ["B", "8d", 0.1946, 0.618, 0.309], ["B", "8d", 0.2344, 0.0137, 0.5615], ["O", "4c", 0.0771, 0.25, 0.7228], ["O", "4c", 0.2637, 0.25, 0.7387], ["O", "8d", 0.0808, 0.6296, 0.3268], ["O", "8d", 0.1751, 0.1273, 0.5254], ["O", "8d", 0.213, 0.5065, 0.2013], ["O", "8d", 0.2443, 0.5959, 0.4618], ["I", "4c", 0.4124, 0.25, 0.3617]], "relaxed_in": "r²SCAN", "starting_structure": "a measured one from the Crystallography Open Database"}, "ground_state": {"method": "r²SCAN", "program": "dft", "energy_above_hull_meV_per_atom": 0, "magnetic_order": "none"}, "notes_on_the_results": {"notes": ["Every transition is moved up by 1.02 eV, which makes the least direct gap 4.06 eV, as in HSE06. That is also its band gap.", "The transition across r²SCAN's least direct gap, at Γ, is weak: its Kane energy 2|p|²/m is 0.10 eV, as a mean over polarisations (0.00 along a, 0.31 along b and 0.00 along c). That is summed over the 2 transitions within about 0.03 eV of the lowest. The first transition at that point whose mean Kane energy is 1 eV or more lies 1.83 eV higher.", "Direct absorption that is under 1 per μm, but can still matter in a thick piece, begins at the least direct gap of 4.06 eV.", "Some polarisation reaches 1 per μm at 4.54 eV, and at 4.79 eV all of them do, a spread of 0.25 eV. By axis, it is first reached at 4.78 eV along a, 4.79 eV along b and 4.54 eV along c.", "Up to 11 eV, the mean ε₂, smoothed by 0.1 eV, has peaks of 2.3 at 5.9 eV, 2.3 at 6.6 eV, 3.2 at 7.9 eV and 3.2 at 8.5 eV.", "Spin–orbit coupling, which is left out, narrows the least direct gap by 0.09 eV, and may move the onsets by as much.", "The onsets share the error of HSE06's gap. In our tests on crystals other than halides to which it gave 4 to 6 eV, HSE06 missed 14 measured band gaps by 0.4 eV on average, nearly always too narrow, and 28 edges of absorption by as much, either way."]}, "run_times": {"this_property": ["HSE06 single point with band energies (80 atoms, 4 k-points, bands at 6 k-points): 76 s on 32 vCPUs (Intel Xeon).", "r²SCAN single point with independent-particle optics (80 atoms, 24 k-points, 532 bands, k·p interpolation between the k-points): 3.5 min on 16 vCPUs (Intel Xeon).", "r²SCAN single point with independent-particle optics (80 atoms, 24 k-points, 1 k-point for the optics, 122 empty bands): 81 s on 16 vCPUs (Intel Xeon).", "Together these used 2.0 vCPU-hours."]}}